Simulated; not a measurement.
{"step": "Sc(MeCp)* → Sc* + (MeCp)*", "abbreviations": {"MeCp": "methylcyclopentadienyl, C6H7"}, "face": "Al₃Sc(111)", "about": "Part of a network of reactions for the thermal atomic layer deposition of Al3Sc on itself. The slab was cut from the crystal at rev-vdW-DF2's lattice (a = 4.094 Å), and is 7.3 Å thick, with its lowest 50% of atoms held and Al and Sc outermost. In rev-vdW-DF2 it had the lowest surface energy of 9 endings of 5 low-index faces that aren't polar, each in its smallest cell, at chemical potentials midway between those of the film's equilibria with its two neighbouring solids. In rev-vdW-DF2's tests of this slab with Cl, CO and an adatom, a finer k-mesh than the energies' moved an energy of adsorption by up to 0.03 eV (2.3%), a wider cell (where the site was the same) by 0.04 eV (2.8%), and more held layers by 0.11 eV (7.6%), where the percentages are of those energies' mean size.", "method": "Plane-wave PAW DFT in our DFT code. rev-vdW-DF2 made the structures and vibrations, from starts that learned potentials proposed, and r²SCAN+rVV10, optB88-vdW and RPBE are single points on those structures. optB88-vdW is close kin to rev-vdW-DF2, so their agreement shows little, and RPBE has no dispersion, so it binds large fragments too weakly. A star marks what is adsorbed. Each fragment is alone in its cell on a clean face, where a film that grows is crowded and rough. Energies are electronic, with no zero-point energy unless they say so. The slab is Al48Sc16, with its lowest 32 atoms held, in a cell of 1.16 nm² by 27.5 Å, with a dipole correction. Its k-mesh is 2×2 shifted for structures and 3×3 shifted for energies, which are extrapolated from a Gaussian smearing of 0.2 eV. Each energy had a search for lower electronic states. rev-vdW-DF2's also tested for a magnet, and the other methods have spin only where it found one. Wavenumbers are with the slab held still, so by the reduced mass the stretch of a bond to one of its atoms is too low, by up to about half where that atom is much the lighter. Reactants and products are each at their lowest found, and apart, from runs that aren't among those timed here. Atoms count as bonded within 1.22 times the sum of their covalent radii plus 0.1 Å, and hollows of different stacking aren't told apart.", "search": "The learned potential PET-MAD began 32 scans, and refined the lowest. Another learned potential climbed from 32 copies of the lowest tops. DFT tried 1 of the lowest paths, and a lower one may exist. Moves between sites and conformers are taken to be faster than the step. One calculator jumped between all these structures, which is the likely cause of any warning on its trajectory's energy.", "known_errors": ["Against 15 barriers of small molecules on Ru, Rh, Ir and NiAl, derived from measurements (three are those of functionals that match molecular beams, one of them RPBE), the mean absolute error was 0.41 eV (46% of the mean size) in rev-vdW-DF2, 0.50 (55%) in r²SCAN+rVV10, 0.35 (39%) in optB88-vdW and 0.16 (18%) in RPBE. On average rev-vdW-DF2 put the 7 from the gas 0.56 eV (77%) too low, the 5 splittings on the surface 0.29 eV (31%) too low and the 3 recombinations 0.28 eV (22%) too high. In rev-vdW-DF2, 29 differences between them of over 0.2 eV (0.87 on average) were 58% off, and 86% had the right sign. So rev-vdW-DF2 missed our pass mark (0.2 eV and 25%, with differences under 50% off and 85% right in sign). RPBE met it. Trends between faces are barely tested. No measured case had a halogen, a precursor or a large ligand, or was on Mo or a silicide.", "In all 26 whole reactions that were checked against tabulated enthalpies (of metal halides, carbonyls and RuO₄), all four methods put the way from the gaseous precursor to the film too far uphill, by a mean 1.6 to 1.9 eV a molecule (47% to 57% of the mean size). Their spread doesn't show this error, and how it's shared among the steps is unknown.", "A random 162 steps were searched again on PET-MAD alone, about three times as hard and from another seed. In rev-vdW-DF2 its top was over 0.1 eV lower (about 14% of a typical barrier) in 24, and that much higher in 11. Only 10 of the lower ones were converged saddles that lead to the products, and those were at most 0.5 eV lower.", "As a test of the program alone, VASP made r²SCAN+rVV10 single points on the same structures for 1099 steps of smaller fragments without spin. Its barriers differed from our DFT code's by a mean 0.004 eV (0.6% of their mean size), and by at most 0.03."], "outcome": "The top is a saddle that was converged on DFT's forces, with a negative curvature along its mode. DFT relaxations from its two sides gave the structures before and after it. Those could stop at 0.05 eV/Å, so either may be a shelf and no true minimum. It's the highest point of a path of several stages, not all of which DFT followed.", "top_above_the_reactants_eV": {"rev-vdW-DF2": 2.02, "r²SCAN+rVV10": 2.44, "optB88-vdW": 2.04, "RPBE": 2.39, "range": "0.42 eV, 19% of their mean size (0.42 eV without RPBE)"}, "reaction_energy_eV": {"rev-vdW-DF2": 1.3, "r²SCAN+rVV10": 1.56, "optB88-vdW": 1.35, "RPBE": 1.69, "range": "0.39 eV, 26% of their mean size (0.26 eV without RPBE)", "signs": "agree"}, "rates": {"about": "By transition-state theory, at kT/h over the highest in free energy of the top and the two sides, with no tunnelling, diffusion or count of equivalent paths. Where two fragments meet, a constant is per site, and is to be multiplied by both coverages. The adsorbate's atoms vibrate harmonically on a rigid slab, with imaginary modes and those under 50 cm⁻¹ raised to that, which understates the entropy of what is loosely bound.", "°C": [200, 300, 400], "forward": {"rev-vdW-DF2_zero_point_change_to_the_top_eV": -0.02, "rev-vdW-DF2_prefactor_over_the_top_at_300_°C_per_s": "4.0e+12", "log10_rate_constant_per_s": {"rev-vdW-DF2": [-8.7, -5.0, -2.3], "r²SCAN+rVV10": [-13.1, -8.6, -5.4], "optB88-vdW": [-8.9, -5.1, -2.5], "RPBE": [-12.6, -8.2, -5.1], "range": [4.4, 3.6, 3.1], "range_without_RPBE": [4.4, 3.6, 3.1]}}, "backward": {"rev-vdW-DF2_zero_point_change_to_the_top_eV": -0.01, "rev-vdW-DF2_prefactor_over_the_top_at_300_°C_per_s": "6.5e+12", "log10_rate_constant_per_s": {"rev-vdW-DF2": [5.2, 6.6, 7.5], "r²SCAN+rVV10": [3.6, 5.2, 6.4], "optB88-vdW": [5.5, 6.8, 7.7], "RPBE": [5.4, 6.7, 7.7], "range": [1.9, 1.6, 1.3], "range_without_RPBE": [1.9, 1.6, 1.3]}}}, "in_rev-vdW-DF2": {"apart": {"Sc(MeCp)*": "Sc to 3 Al", "Sc*": "Sc to 3 Al", "(MeCp)*": "C to 1 Sc (×5)"}, "along_the_path": {"before": {"eV_against_the_top_on_the_structures_mesh": -0.8, "parting_Sc1–C13_Å": 2.46, "bonded": "Sc to 3 Al and 1 Sc; C to 1 Sc (×5)"}, "top": {"eV_against_the_top_on_the_structures_mesh": 0.0, "parting_Sc1–C13_Å": 4.15, "bonded": "Sc to 3 Al and 2 Sc; C to 1 Sc (×5)"}, "after": {"eV_against_the_top_on_the_structures_mesh": -0.5, "parting_Sc1–C13_Å": 5.54, "bonded": "Sc to 3 Al; C to 1 Sc (×5)"}}, "at_the_top": {"bonds_to_the_slab_Å": {"Sc1–Al(s)": [2.5, 3.26, 3.28], "Sc1–Sc(s)": [3.48, 3.54], "C6–Sc(s)": [2.61], "C7–Sc(s)": [2.57], "C9–Sc(s)": [2.54], "C11–Sc(s)": [2.51], "C13–Sc(s)": [2.55]}, "own_bonds_Å": {"C2–C6": 1.5, "C6–C7": 1.43, "C7–C9": 1.42, "C9–C11": 1.42, "C6–C13": 1.42, "C11–C13": 1.42}, "bader_charge_e": 0.1, "bader_charges_e": {"Sc1": 0.78, "C2": 0.02, "C6": -0.11, "C7": -0.18, "C9": -0.19, "C11": -0.17, "C13": -0.15}, "work_function_eV": {"clean": 4.43, "with_it": 3.54}, "d_band_centre_of_the_bonded_atoms_when_clean_eV": 1.95, "largest_move_of_a_slab_atom_Å": 0.6, "wavenumbers_cm-1": "53i 35 46 71 75 149 176 214 238 253 302 317 586 590 622 737 771 800 818 855 917 957 1004 1008 1020 1042 1208 1220 1330 1353 1361 1380 1422 1441 1468 2915 2969 3000 3088 3100 3103 3123", "structure_Å": "Sc1 0.00 0.00 1.91; C2 2.45 -4.78 3.21; H3 3.14 -5.52 2.78; H4 2.51 -4.85 4.31; H5 2.80 -3.78 2.92; C6 1.03 -5.01 2.77; C7 0.43 -6.28 2.53; H8 0.94 -7.24 2.58; C9 -0.98 -6.11 2.44; H10 -1.73 -6.90 2.42; C11 -1.26 -4.72 2.59; H12 -2.24 -4.26 2.65; C13 -0.01 -4.06 2.79; H14 0.12 -3.00 3.00; Sc(s) 2.79 0.14 -0.17; Sc(s) -2.87 0.15 -0.16; Al(s) -0.04 0.12 -0.59; Al(s) 1.38 -2.30 0.07; Al(s) -1.44 -2.28 0.04; Sc(s) -0.04 -4.93 0.39"}}, "run_times": ["a search for a fragment's poses with the learned potential PET-MAD (78 atoms): 701 s on 16 vCPUs (AMD EPYC).", "a search for a step's saddles with the learned potential PET-MAD (78 atoms): 2,648 s on 16 vCPUs (AMD EPYC).", "rev-vdW-DF2 search for a saddle and its ends in our DFT code, with the learned potential PET-MAD choosing the steps, 2 runs (78 atoms): 409 to 469 s each on 16 vCPUs (AMD EPYC, Intel Xeon).", "rev-vdW-DF2 relaxation of a slab in our DFT code (64 atoms): 17 s on 16 vCPUs (AMD EPYC).", "rev-vdW-DF2 single point on a slab in our DFT code, with a search for lower electronic states, 3 runs (64 to 78 atoms): 16 to 212 s each on 16 vCPUs (AMD EPYC).", "r²SCAN+rVV10 single point on a slab in our DFT code, with a search for lower electronic states, 2 runs (64 to 78 atoms): 87 to 171 s each on 16 vCPUs (AMD EPYC).", "optB88-vdW single point on a slab in our DFT code, with a search for lower electronic states, 2 runs (64 to 78 atoms): 23 to 48 s each on 16 vCPUs (AMD EPYC).", "RPBE single point on a slab in our DFT code, with a search for lower electronic states, 2 runs (64 to 78 atoms): 19 to 25 s each on 16 vCPUs (AMD EPYC).", "searches for saddles and their ends with a learned potential, and not DFT (78 atoms): 28 s on one shared H100.", "rev-vdW-DF2 force constants of an adsorbate by finite differences in our DFT code, 3 runs (78 atoms): 260 to 343 s each on 16 vCPUs (AMD EPYC)."]}